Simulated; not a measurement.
{"formula": "Cu3Mg(OH)6Cl2", "space_group": "P-3m1", "property": "the elastic constants, and the bulk, shear and Young's moduli, in a hybrid", "method": {"name": "small strains in a hybrid, starting from the crystal as relaxed in r²SCANh", "program": "dft", "run_in": "r²SCANh", "as_run": ["The DFT code strained the relaxed crystal in r²SCANh. Its stresses aren't corrected for its coarse k-mesh, since we make no such correction for a magnetic insulator."], "by_quantity": ["bulk modulus: r²SCANh, Hill's mean"], "in_general": "The crystal is strained slightly along each independent direction, in the hybrid that relaxed it and its own magnetic order. Each cell's atoms are relaxed on a coarse k-mesh, and r²SCAN's change of stress on a fine one corrects for that, except in a magnetic or correlated insulator, or where a strain nearly closes r²SCAN's gap. The moduli are Hill's means at 0 K. The DFT code relaxes the crystal and each strained cell's atoms, and gives the stresses. Our own scripts combine them and fit the constants."}, "notes": ["The DFT code strained the relaxed crystal in r²SCANh. Its stresses aren't corrected for its coarse k-mesh, since we make no such correction for a magnetic insulator."], "values": {"bulk_modulus_in_GPa": 48, "shear_modulus_in_GPa": 28, "Young's_modulus_in_GPa": 71}, "structure": {"cell": {"a": 6.225, "c": 5.771}, "sites": [["Cu", "3e", 0.5, 0, 0], ["Mg", "1a", 0, 0, 0], ["O", "6i", 0.1761, 0.8239, 0.1553], ["H", "6i", 0.1995, 0.8005, 0.3173], ["Cl", "2d", "1/3", "2/3", 0.6308]], "relaxed_in": "r²SCANh", "starting_structure": "a measured one from the Crystallography Open Database"}, "notes_on_the_results": {"notes": ["Elastic constants in GPa (atoms relaxed under strains of about 1%, x along a and y in the plane of a and b): C₁₁ = 116, C₁₂ = 37.6, C₁₃ = 21.9, C₃₃ = 64.4, C₄₄ = 19.6, C₁₄ = 0.2.", "A polycrystal, by Hill's mean: bulk modulus 48.4 GPa, shear modulus 28.3 GPa, Young's modulus 71.0 GPa, Poisson's ratio 0.26."]}, "run_times": {"this_calculation": ["r²SCANh relaxation in a fixed cell for the elastic constants, 5 runs (18 atoms, 36 k-points, spin-polarised): from 36 s (4 steps) to 2.0 min (6 steps) on 16 vCPUs, summing to 6.2 min."]}}